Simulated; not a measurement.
{"formula": "Hf6MnAl2", "space_group": "P-62m", "property": "orbital make-up of the electronic states", "method": {"name": "r²SCAN, with Löwdin's projections of the states", "program": "our DFT code", "known_error": "In our tests on 61 crystals, our DFT code and VASP agreed within 0.05 eV on a centre and 1 point on a share nine times in ten, but another choice of orbitals often changes a share by 10 to 60% of itself, and typically moves a centre by 0.1 eV, or by 0.3 for an early metal's d and 0.7 for a metal's p."}, "notes": ["Our DFT code projects the states on free atoms' orbitals, made orthogonal by Löwdin's method, and our own script averages over energy, so counts and shares are approximate.", "A shell's centre is the mean energy of the middle 80% of its filled states, over all its element's atoms, and its marks are the means around their 10% and 90% points. Its count includes its share of the bonds, so a formally empty shell has one too.", "Energies are from the Fermi level, and states are counted down to −12 eV, or −17 for Hf 5d and Al 3p. A shell may have gaps between its marks, so its centre is a mean and needn't be a level. Weight in a distant band can pull a mark far out, and the centre too.", "Densities of states are of both spins, and are converged to about 5%, except beside narrow peaks and in dips. Those at the Fermi level are averaged over about 0.1 eV, so beside a steep edge they take in its tail.", "The rest of the states lies in shells that aren't named, such as most elements' outer s, or in no orbital, as between the atoms. Most metals' empty p shells aren't projected on, so their neighbours' counts and shares take in part of that weight.", "These states are calculated without spin–orbit coupling, which would split Hf 5d.", "The remaining notes are on the crystal's structure and ground state.", "A non-collinear magnetic order, of which none was calculated, may be lower.", "r²SCAN can give a metal moments that are too large, or that the real one lacks, and can choose the wrong order."], "structure": {"cell": {"a": 7.869, "c": 3.317}, "sites": [["Hf", "3f", 0.3865, 0, 0], ["Hf", "3g", 0.7383, 0, 0.5], ["Mn", "1a", 0, 0, 0], ["Al", "2d", "1/3", "2/3", 0.5]], "relaxed_in": "r²SCAN", "starting_structure": "a calculated one from the Alexandria database"}, "values": {"filled_shells": {"Hf 5d": {"electrons_per_atom": 3.1, "centre_eV": -1.62, "lower_mark_eV": -4.0, "upper_mark_eV": -0.3}, "Mn 3d": {"electrons_per_atom": 5.8, "centre_eV": -2.28, "lower_mark_eV": -3.2, "upper_mark_eV": -0.7}, "Al 3p": {"electrons_per_atom": 2.4, "centre_eV": -2.3, "lower_mark_eV": -5.2, "upper_mark_eV": -0.6}}, "states_at_the_fermi_level_per_eV_per_atom": 0.9, "mean_states_per_eV_per_atom_in_ranges_from_the_fermi_level": {"−1.5 to 0 eV": 1.1, "−0.3 to 0 eV": 1.01, "0 to 0.3 eV": 0.6, "0 to 1.5 eV": 0.71}, "shares_at_the_fermi_level_percent": {"Hf 5d": 69, "Mn 3d": 10, "Al 3p": 8, "the rest": 13}, "states_at_the_fermi_level_per_eV_per_atom_of_its_element": {"Hf 5d": 0.94, "Mn 3d": 0.82, "Al 3p": 0.33}}, "ground_state": {"method": "r²SCAN", "program": "our DFT code", "energy_above_hull_meV_per_atom": 36, "magnetic_order": "antiferromagnetic"}, "notes_on_the_results": {"notes": ["Within 1.5 eV of the Fermi level the density of states, per eV and atom and averaged over about 0.1 eV, is highest (1.45) at −1.05 eV. It stays above half of that from −1.93 to +0.08 eV, which reaches beyond those 1.5 eV. Within 1.5 eV of the Fermi level it is lowest (0.52) at +0.20 eV."]}, "run_times": {"this_property": ["Our DFT code, r²SCAN single point with density of states (18 atoms, 6×6×6 k-mesh, 11×11×11 k-mesh for the density of states, spin-polarised): 7.0 min on 16 vCPUs (AMD EPYC)."]}}